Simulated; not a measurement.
{"formula": "CsSmZnTe3", "space_group": "Cmcm", "property": "large polarons", "method": {"name": "r²SCAN+rVV10, by Fröhlich's model and Feynman's solution of it, from the band masses, the Born charges and the vibrations at Γ, with the response to a field in r²SCAN", "program": "our DFT code", "known_error": "In our tests on six simple semiconductors and halides, the electrons' coupling lay within 20% of the value that follows from measurements in five (listed by Devreese, arXiv:cond-mat/0004497) and was half of it in CuCl (whose measured phonon we took from memory), and holes, edges of d or f bands and compounds of Pb, Bi or Po weren't tested; none of those tests used our PAW files with 4f in the core."}, "notes": ["Spin–orbit coupling is left out. Where an edge is made of the levels of Te, other than s levels, it can change that carrier's mass severalfold, and the other values change with the mass.", "With 4f held in the core, the band edges are those of the other electrons, and the real crystal may have a 4f level between them.", "Masses are in electron masses, at the polar phonons' energy from each band edge, and α is the Fröhlich coupling. The model leaves out short-range forces, which can trap a carrier whatever its α.", "Here k is in the reciprocal vectors of the cell that is given.", "The remaining notes are on the crystal's structure and ground state.", "Sm is calculated as trivalent, with its 4f electrons held in the core, so their moment and levels are left out. Its PAW file is pslibrary's, regenerated with an added f projector that was set by agreement with VASP.", "Sm's empty 4f level may really lie below the conduction band, and narrow the gap.", "The gap in r²SCAN+rVV10 is typically 20 to 30% too narrow, by our tests.", "With spin–orbit coupling a gap in r²SCAN+rVV10 is usually too narrow, so it needn't be nearer the real one than the gap without.", "The ground state's values with spin–orbit coupling are our DFT code's without it, plus the changes that VASP finds in r²SCAN, since our DFT code can't add it with our PAW files that hold 4f electrons in the core."], "caution": "Some of these results are doubtful; see the notes after them.", "structure": {"cell": {"a": 4.433, "b": 16.716, "c": 11.788}, "sites": [["Cs", "4c", 0, 0.2567, 0.25], ["Sm", "4a", 0, 0, 0], ["Zn", "4c", 0, 0.5404, 0.25], ["Te", "4c", 0, 0.9417, 0.25], ["Te", "8f", 0, 0.3749, 0.5609]], "relaxed_in": "r²SCAN+rVV10", "starting_structure": "a measured one from the Crystallography Open Database"}, "values": {"electron_frohlich_coupling": null, "electron_polaron_binding_meV": null, "electron_polaron_mass_m_e": null, "hole_frohlich_coupling": 1.68, "hole_polaron_binding_meV": 28, "hole_polaron_mass_m_e": 0.63, "mean_longitudinal_polar_phonon_meV": 17}, "ground_state": {"method": "r²SCAN+rVV10", "program": "our DFT code", "energy_above_hull_meV_per_atom": 0, "magnetic_order_without_4f_moments": "none"}, "notes_on_the_results": {"notes": ["ε∞ is 6.15 and ε₀ is 11.9, and 1/ε∞ − 1/ε₀, as a mean over directions, is 0.0770. The longitudinal polar modes that screen most lie between 9 and 23 meV.", "Electrons, at the zone-boundary point k = (0, 1, 0): the conductivity mass is 0.49, and α uses ⟨√m⟩² = 0.63. Summed over the polar modes, α is 1.77, and with a mean phonon of 17 meV the length √(ħ/2mω) is 19.2 Å. The polaron is bound by 30.0 meV, and its mass is 0.76. With the band's anisotropy, the coupling is taken to add to the polaron's mass as α = 2.28 would in a round band. By direction and band, the masses run from about 0.22 to 1.5 or more, so one mass stands for them only roughly. None of these numbers for the electrons counts as a value, since in r²SCAN+rVV10 another valley at Γ, or a flat stretch of the band, lies within 0.05 eV of their edge, and the model leaves that out.", "Holes, at Γ: the conductivity mass is 0.39, and α uses ⟨√m⟩² = 0.56. Summed over the polar modes, α is 1.68, and with a mean phonon of 16 meV the length √(ħ/2mω) is 20.2 Å. The polaron is bound by 28.4 meV, and its mass is 0.63. With the band's anisotropy, the coupling is taken to add to the polaron's mass as α = 2.42 would in a round band. By direction and band, the masses run from about 0.15 to 1.6 or more, so one mass stands for them only roughly.", "The remaining notes are on the crystal's structure and ground state.", "The ground state's band edges weren't searched for again with spin–orbit coupling, so its gap with that may be too wide."]}, "run_times": {"this_property": ["Our DFT code, r²SCAN+rVV10 finite-difference Γ-point phonons with their ground state (12 atoms, 48 k-points): 7.2 min on 16 vCPUs (AMD EPYC).", "Our DFT code, r²SCAN DFPT permittivity and Born charges with their ground state (12 atoms, 48 k-points, 256-point k-mesh for the field's response in a reduced basis): 5.2 min on 16 vCPUs (AMD EPYC).", "Our DFT code, r²SCAN+rVV10 single point with band energies, 2 runs (12 atoms, 24 k-points, bands at 56 k-points): 13 to 15 s each on 16 vCPUs (AMD EPYC).", "Our DFT code, r²SCAN+rVV10 single point with band energies, 2 runs (12 atoms, 24 k-points, bands at 4 k-points): 13 to 14 s each on 4 vCPUs (AMD EPYC).", "Together these used 3.5 vCPU-hours."]}}